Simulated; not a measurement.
{"formula": "BaAg2MnV2O8", "space_group": "P-3", "property": "infrared spectrum", "method": {"name": "r²SCAN+U (U = 1.7 eV on Mn and 1 eV on V), from the harmonic vibrations at Γ and the Born charges, with those charges from Berry phases, and with the electronic permittivity in HSE06", "program": "dft", "known_error": "In our tests of r²SCAN on 200 measured infrared and Raman lines of 41 crystals, half of the frequencies were within 1.6% and nine in ten within 7%, soft ones worst, but no intensity was compared with a measurement; none of those tests was on a magnet."}, "notes": ["In our tests HSE06's electronic permittivity was 5% below the measured one in MnO, and 7 to 25% below PBEsol+U's in four oxides.", "By symmetry, the optical modes are 6Ag + 6Eg, seen in Raman spectra alone; and 7Au + 7Eu, seen in infrared spectra alone.", "The lines are at their harmonic, transverse frequencies. Stability away from Γ wasn't calculated. Intensities are areas, averaged over directions and for a mole of the formula as it's written. A relative one has the largest as 100, and is null where symmetry forbids the line. Brackets give the direction of the field that is absorbed. Only the main shares of the kinetic energy are given. A line with no motion named may still stretch bonds.", "The remaining notes are on the crystal's structure and ground state.", "In our tests on oxides, the gap in r²SCAN with a U missed measured ones by 0.5 eV on average, and was about as often too wide as too narrow.", "r²SCAN+U can choose the wrong magnetic order, or give one to a crystal that really has none."], "caution": "Some of these results are doubtful; see the notes after them.", "structure": {"cell": {"a": 5.557, "c": 7.286}, "sites": [["Ag", "2d", "1/3", "2/3", 0.3183], ["Ba", "1a", 0, 0, 0], ["Mn", "1b", 0, 0, 0.5], ["V", "2d", "1/3", "2/3", 0.7548], ["O", "2d", "1/3", "2/3", 0.9848], ["O", "6g", 0.0866, 0.3366, 0.6821]], "relaxed_in": "r²SCAN+U (U = 1.7 eV on Mn and 1 eV on V)", "starting_structure": "a measured one from the Crystallography Open Database"}, "values": {"infrared_active_lines": 14, "strongest_line_cm-1": 754, "its_intensity_km_per_mol": 5349, "total_intensity_km_per_mol": 9868, "highest_polar_longitudinal_frequency_cm-1": 937, "lines": [{"frequency_cm-1": 33, "symmetry": "Eu (⊥ c)", "relative_intensity": 2, "raman_active": false, "kinetic_energy": "Ba 51%, O 39%"}, {"frequency_cm-1": 63, "symmetry": "Ag", "relative_intensity": null, "raman_active": true, "kinetic_energy": "Ag 96%"}, {"frequency_cm-1": 64, "symmetry": "Eg", "relative_intensity": null, "raman_active": true, "kinetic_energy": "Ag 69%, O 22%"}, {"frequency_cm-1": 80, "symmetry": "Au (∥ c)", "relative_intensity": 0, "raman_active": false, "kinetic_energy": "Ag 64%, Ba 21%"}, {"frequency_cm-1": 92, "symmetry": "Eu (⊥ c)", "relative_intensity": 0, "raman_active": false, "kinetic_energy": "Ag 45%, O 26%, Ba 23%"}, {"frequency_cm-1": 128, "symmetry": "Au (∥ c)", "relative_intensity": 4, "raman_active": false, "kinetic_energy": "Ba 54%, O 26%, V 16%"}, {"frequency_cm-1": 132, "symmetry": "Eg", "relative_intensity": null, "raman_active": true, "kinetic_energy": "O 68%, Ag 24%", "motion": "turns VO₄ groups"}, {"frequency_cm-1": 145, "symmetry": "Eu (⊥ c)", "relative_intensity": 3, "raman_active": false, "kinetic_energy": "O 58%, Ag 18%"}, {"frequency_cm-1": 159, "symmetry": "Eg", "relative_intensity": null, "raman_active": true, "kinetic_energy": "O 65%, V 30%", "motion": "shifts VO₄ groups"}, {"frequency_cm-1": 174, "symmetry": "Ag", "relative_intensity": null, "raman_active": true, "kinetic_energy": "O 50%, V 47%", "motion": "shifts VO₄ groups"}, {"frequency_cm-1": 199, "symmetry": "Eu (⊥ c)", "relative_intensity": 15, "raman_active": false, "kinetic_energy": "Mn 70%, O 23%"}, {"frequency_cm-1": 233, "symmetry": "Au (∥ c)", "relative_intensity": 3, "raman_active": false, "kinetic_energy": "Mn 62%, O 29%"}, {"frequency_cm-1": 271, "symmetry": "Au (∥ c)", "relative_intensity": 0, "raman_active": false, "kinetic_energy": "O 75%, Mn 16%", "motion": "turns VO₄ groups"}, {"frequency_cm-1": 276, "symmetry": "Ag", "relative_intensity": null, "raman_active": true, "kinetic_energy": "O 94%", "motion": "turns VO₄ groups"}, {"frequency_cm-1": 335, "symmetry": "Eu (⊥ c)", "relative_intensity": 3, "raman_active": false, "kinetic_energy": "O 89%", "motion": "bends VO₄ groups"}, {"frequency_cm-1": 347, "symmetry": "Eg", "relative_intensity": null, "raman_active": true, "kinetic_energy": "O 93%", "motion": "bends VO₄ groups"}, {"frequency_cm-1": 354, "symmetry": "Ag", "relative_intensity": null, "raman_active": true, "kinetic_energy": "O 87%", "motion": "bends VO₄ groups"}, {"frequency_cm-1": 358, "symmetry": "Au (∥ c)", "relative_intensity": 6, "raman_active": false, "kinetic_energy": "O 74%, V 20%", "motion": "bends VO₄ groups"}, {"frequency_cm-1": 388, "symmetry": "Eg", "relative_intensity": null, "raman_active": true, "kinetic_energy": "O 86%", "motion": "bends VO₄ groups"}, {"frequency_cm-1": 391, "symmetry": "Eu (⊥ c)", "relative_intensity": 5, "raman_active": false, "kinetic_energy": "O 80%, V 17%", "motion": "bends VO₄ groups"}, {"frequency_cm-1": 739, "symmetry": "Eg", "relative_intensity": null, "raman_active": true, "kinetic_energy": "O 65%, V 35%", "motion": "stretches V–O antisymmetrically"}, {"frequency_cm-1": 754, "symmetry": "Eu (⊥ c)", "relative_intensity": 100, "raman_active": false, "kinetic_energy": "O 66%, V 34%", "motion": "stretches V–O antisymmetrically"}, {"frequency_cm-1": 794, "symmetry": "Au (∥ c)", "relative_intensity": 16, "raman_active": false, "kinetic_energy": "O 88%", "motion": "stretches V–O"}, {"frequency_cm-1": 809, "symmetry": "Ag", "relative_intensity": null, "raman_active": true, "kinetic_energy": "O 94%", "motion": "stretches V–O"}, {"frequency_cm-1": 871, "symmetry": "Au (∥ c)", "relative_intensity": 27, "raman_active": false, "kinetic_energy": "O 81%, V 18%", "motion": "stretches V–O"}, {"frequency_cm-1": 879, "symmetry": "Ag", "relative_intensity": null, "raman_active": true, "kinetic_energy": "O 74%, V 26%", "motion": "stretches V–O antisymmetrically"}]}, "ground_state": {"method": "r²SCAN+U", "program": "dft", "energy_above_hull_meV_per_atom": 8, "magnetic_order": "ferromagnetic", "kind_of_order_is_decided_in_this_method": false}, "notes_on_the_results": {"notes": ["The Born charges, as means over directions and each element's atoms, are 1.24 for Ag, 2.83 for Ba, 2.84 for Mn, 3.83 for V and −1.98 for O.", "The polar mode at 33 cm⁻¹ is so soft that a small error in the forces would move it far.", "The remaining notes are on the crystal's structure and ground state.", "The magnetic order is undecided, since the lowest states are too close to rank with confidence.", "The gap depends on the order: in r²SCAN+U and on the same k-points, another state, with opposed spins and no net moment, has a gap that is 0.06 eV wider."]}, "run_times": {"this_property": ["r²SCAN+U finite-difference Γ-point phonons with their ground state (14 atoms, 81 k-points, spin-polarised): 5.3 min on 16 vCPUs (AMD EPYC).", "r²SCAN+U single point with Berry-phase polarisation (14 atoms, 144 k-points, spin-polarised): 44 s on 4 vCPUs (AMD EPYC).", "r²SCAN+U single point with Berry-phase polarisation, 14 runs (14 atoms, 144 k-points, spin-polarised): 54 to 79 s each on 16 vCPUs (AMD EPYC), summing to 15 min.", "HSE06 single point (14 atoms, 24 k-points, spin-polarised): 23 s on 16 vCPUs (AMD EPYC).", "HSE06 DFPT permittivity and Born charges with their ground state (14 atoms, 24 k-points, spin-polarised): 6.8 min on 16 vCPUs (AMD EPYC).", "Together these used 7.5 vCPU-hours."]}}